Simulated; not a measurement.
{"formula": "GaAlN2", "space_group": "I-42d", "property": "Seebeck coefficient against doping and temperature", "of": {"carriers": "holes"}, "method": {"name": "Boltzmann equation at a constant relaxation time, on HSE06's bands with spin–orbit coupling, as our own script fitted them to its levels and r²SCAN's", "program": "The DFT code and BoltzTraP2 26.3.1"}, "notes": ["BoltzTraP2 interpolated the bands from 262 k-points that symmetry leaves distinct, and misses further points near the edges by about 2 meV.", "Each mass is that of one parabolic band with as many holes and the same conductivity or Seebeck coefficient.", "The values without an axis are for grains of all orientations side by side.", "While one sign of carrier conducts, the coefficient depends on how the relaxation time changes with energy, and not on its length. The second set of values has scattering in proportion to the density of states, which in doped crystals missed measurements by more, nearly always falling short, and sometimes had the wrong sign.", "Doping only moves the Fermi level in the static crystal's bands, which is crude at 10²¹ per cm³. Phonon drag and polarons are left out, and whether the crystal can be so doped or so heated isn't calculated.", "The remaining notes are on the crystal's structure and ground state.", "The gap in r²SCAN is typically 20 to 30% too narrow, by our tests."], "caution": "Some of these results are doubtful; see the notes after them.", "values": {"net_doping_per_cm3": [1e+18, 1e+19, 1e+20, 1e+21], "seebeck_coefficient_microvolt_per_K": {"300 K": [668, 470, 278, 112], "600 K": [764, 566, 369, 182], "900 K": [816, 618, 420, 228]}, "seebeck_coefficient_with_scattering_by_density_of_states_microvolt_per_K": {"300 K": [563, 368, 197, 80], "600 K": [699, 502, 308, 141], "900 K": [762, 564, 368, 183]}, "seebeck_coefficient_by_axis_microvolt_per_K": {"a": {"300 K": [669, 472, 279, 112], "600 K": [765, 567, 370, 183], "900 K": [816, 618, 420, 228]}, "c": {"300 K": [665, 468, 276, 112], "600 K": [763, 565, 368, 181], "900 K": [816, 618, 420, 228]}}, "conductivity_over_relaxation_time_1e18_per_ohm_m_s": {"300 K": [0.024, 0.24, 2.4, 24], "600 K": [0.023, 0.23, 2.3, 23], "900 K": [0.023, 0.23, 2.3, 23]}, "conductivity_over_relaxation_time_by_axis_1e18_per_ohm_m_s": {"a": {"300 K": [0.024, 0.24, 2.4, 23], "600 K": [0.023, 0.23, 2.3, 23], "900 K": [0.023, 0.23, 2.3, 23]}, "c": {"300 K": [0.025, 0.25, 2.4, 24], "600 K": [0.024, 0.24, 2.4, 23], "900 K": [0.023, 0.23, 2.3, 23]}}, "fermi_level_below_the_valence_band_top_eV": {"300 K": [-0.12, -0.06, 0.0, 0.1], "600 K": [-0.31, -0.19, -0.07, 0.08], "900 K": [-0.52, -0.35, -0.16, 0.04]}, "conductivity_mass_in_electron_masses": {"300 K": [1.2, 1.2, 1.2, 1.2], "600 K": [1.2, 1.2, 1.2, 1.2], "900 K": [1.2, 1.2, 1.2, 1.2]}, "seebeck_mass_in_electron_masses": {"300 K": [3.9, 3.9, 4.0, 4.1], "600 K": [4.1, 4.1, 4.1, 4.1], "900 K": [4.1, 4.1, 4.1, 4.1]}, "highest_power_factor_over_relaxation_time_1e10_W_per_m_K2_s": {"300 K": 30, "600 K": 77, "900 K": 120}, "doping_at_that_power_factor_per_cm3": {"300 K": 8e+20, "600 K": 1e+21, "900 K": 1e+21}, "seebeck_coefficient_at_that_power_factor_microvolt_per_K": {"300 K": 129, "600 K": 182, "900 K": 228}, "gap_of_these_bands_eV": 4.23}, "structure": {"cell": {"a": 4.432, "c": 8.871}, "sites": [["Ga", "4a", 0, 0, 0], ["Al", "4b", 0, 0, 0.5], ["N", "8d", 0.2626, 0.25, 0.125]], "relaxed_in": "r²SCAN", "starting_structure": "a calculated one from the Alexandria database"}, "ground_state": {"method": "r²SCAN", "program": "dft", "energy_above_hull_meV_per_atom": 14, "magnetic_order": "none"}, "notes_on_the_results": {"notes": ["The bands are r²SCAN's, corrected by a fit to HSE06's own levels at 60 k-points. Near the edges the fit misses a point that is left out of it by about 1 meV, on average.", "The bands have a gap of 4.23 eV, against a gap of 3.43 eV in r²SCAN with spin–orbit coupling.", "Within 0.3 eV of their top, the valence bands have maxima at Γ (one valley) and at Γ (one valley, shared by 2 bands, 0.03 eV lower).", "The highest power factor is sought among the dopings of 10¹⁷ to 10²¹ per cm³ that give the coefficient the carriers' own sign, and leave the Fermi level within 0.5 eV of the gap. At 600 and 900 K it is still rising at one of those limits.", "The remaining notes are on the crystal's structure and ground state.", "Another structure of this formula, one from the Materials Project in space group P3m1, lies 6 meV per atom below the crystal."], "on_the_method": {"known_error": "In our only tests with gaps over 1 eV in r²SCAN, on three oxides and TiCoSb, whose gaps reach 2.2 eV, it fell short of all 14 measured coefficients, typically by a third."}}, "run_times": {"this_property": ["r²SCAN+SOC single point with band energies, 3 runs (8 atoms, 5×5×5 k-mesh): from 11 s (bands at 50 k-points) to 14 s (bands at 141 k-points) on 16 vCPUs (AMD EPYC), summing to 37 s.", "r²SCAN+SOC single point with band energies, 3 runs (8 atoms, 5×5×5 k-mesh): from 6 s (bands at 5 k-points) to 10 s (bands at 12 k-points) on 4 vCPUs (AMD EPYC), summing to 23 s.", "Gaussian-process model of a hybrid's correction to the bands, 3 runs: 1 to 2 s each on 4 vCPUs (Intel Xeon), summing to 5 s.", "HSE06+SOC single point with band energies, 2 runs (8 atoms, 75 k-points, light settings): 59 s (bands at 20 k-points) and 68 s (bands at 28 k-points) on 16 vCPUs (AMD EPYC).", "BoltzTraP2, band interpolation and Boltzmann transport (8 atoms, 16 bands, 262 irreducible k-points): 22 s on 4 vCPUs (Intel Xeon).", "BoltzTraP2, band interpolation and search for valleys (8 atoms, 16 bands, 262 irreducible k-points): 24 s on 4 vCPUs (Intel Xeon).", "Together these used 49 vCPU-minutes."]}}